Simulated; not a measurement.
{"formula": "Ca2Mn2Si4O11(OH)4·2H2O", "space_group": "C2", "property": "band gap and magnetic moments under pressure", "method": {"name": "r²SCAN+U (U = 1.7 eV on Mn), from cells of slightly less and more volume with the shape and atoms relaxed, at 0 K", "program": "dft", "known_error": "In our tests of r²SCAN on nine mostly stiff crystals without moments, the gap's dE/d ln V was on average 1.0 eV from the measured one and its dE/dP 7 meV per GPa, though a soft crystal's error per GPa can be many times that, and those tests say nothing of a magnet's slopes."}, "notes": ["The remaining notes are on the crystal's structure and ground state.", "In our tests on oxides, the gap in r²SCAN with a U missed measured ones by 0.5 eV on average, and was about as often too wide as too narrow.", "r²SCAN+U can choose the wrong magnetic order, or give one to a crystal that really has none."], "caution": "The crystal's structure or ground state is in some doubt; see the notes after the results.", "values": {"gap_slope_with_pressure_meV_per_GPa": -18.9, "gap_slope_with_log_volume_eV": 1.44, "least_direct_gap_slope_with_log_volume_eV": 1.48, "log_moment_slope_with_log_volume": 0.11, "hydrostatic_bulk_modulus_GPa": 76.2}, "structure": {"cell": {"a": 9.089, "b": 6.194, "c": 11.987, "beta": 90.89}, "sites": [["Ca", "4c", 0.2006, 0, 0.7538], ["Mn", "4c", 0.2489, 0.7571, 0.4984], ["H", "4c", 0.1148, 0.01, 0.3747], ["H", "4c", 0.0869, 0.8563, 0.1875], ["H", "4c", 0.1283, 0.095, 0.1743], ["H", "4c", 0.2199, 0.253, 0.9817], ["Si", "4c", 0.0348, 0.5069, 0.6522], ["Si", "4c", 0.1054, 0.5244, 0.8951], ["O", "2a", 0, 0.5618, 0], ["O", "4c", 0.0088, 0.5161, 0.2124], ["O", "4c", 0.0601, -0.0026, 0.2148], ["O", "4c", 0.1273, 0.5027, 0.4046], ["O", "4c", 0.1282, 0.7249, 0.629], ["O", "4c", 0.1393, 0.009, 0.4541], ["O", "4c", 0.1324, 0.2906, 0.6347], ["O", "4c", 0.1853, 0.2844, 0.9035], ["O", "4c", 0.2237, 0.7144, 0.8852]], "relaxed_in": "r²SCAN+U (U = 1.7 eV on Mn)", "starting_structure": "a calculated one from the Materials Project"}, "ground_state": {"method": "r²SCAN+U", "program": "dft", "energy_above_hull_meV_per_atom": 15, "band_gap_eV": 1.59, "magnetic_order": "ferromagnetic", "kind_of_order_is_decided_in_this_method": false}, "notes_on_the_results": {"notes": ["With 2% less and more volume (steps of 0.02 in ln V), and the shape and atoms relaxed, in the same magnetic order, the pressure changes by +1.62 and −1.43 GPa, which is a bulk modulus of 76.2 GPa. Each 1% of volume changes a by 0.40%, b by 0.38% and c by 0.22%, and the angles too.", "The r²SCAN+U gap changes by −31 meV when squeezed and by +27 meV when stretched, so dE/d ln V is 1.44 eV and dE/dP is −18.9 meV per GPa.", "The least direct gap changes by −32 meV when squeezed and by +28 meV when stretched, so its dE/d ln V is 1.48 eV and its dE/dP is −19.4 meV per GPa.", "The integral of the spin density's size, which is 0.26 μB per atom, changes by −0.23% when squeezed and by +0.22% when stretched, so d ln m/d ln V is 0.11. The net moment doesn't change.", "The remaining notes are on the crystal's structure and ground state.", "The magnetic order is undecided, since the lowest states are too close to rank with confidence.", "The gap depends on the order: in r²SCAN+U and on the same k-points, another state, with opposed spins and no net moment, has a gap that is 0.15 eV wider."]}, "run_times": {"this_property": ["r²SCAN+U relaxation in a fixed cell, 7 runs (33 atoms, 120 k-points, spin-polarised): from 76 s (4 steps) to 2.1 min (7 steps) on 16 vCPUs (AMD EPYC), summing to 12 min.", "r²SCAN+U single point with band energies, 3 runs (33 atoms, 120 k-points, spin-polarised): from 44 s to 50 s (both of those: bands at 40 k-points) on 16 vCPUs (AMD EPYC), summing to 2.4 min.", "Together these used 3.8 vCPU-hours."]}}